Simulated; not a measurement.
{"material": "amorphous SiO₂/largely crystalline HfO₂ with an oxide layer of 75% Tb and 25% Pr", "family": "dipole layers between amorphous silica and largely crystalline hafnia", "design": {"dopant": "Pr", "codopant": "Tb", "share": 75}, "added_cations_1e14_per_cm2": {"Pr": 1.81, "Tb": 5.44}, "method": "Learned potentials made this structure. NEP89 quenched the two films, and PET-MAD relaxed them, and then, with every mass set to 25 u, melted the middle of the stack at 5000 K, held it at 3200 K for 4.5 ps, cooled it to 1400 K in 9 ps and then to 100 K, and relaxed it. r²SCAN in our DFT code at 500 eV (PAW, Γ point, dipole correction) then relaxed it for up to 12 steps, towards 0.12 eV/Å. Atoms tagged 0 stayed where the potentials put them, and those tagged 2 moved as one body. The undoped stacks' and crystalline oxides' values were calculated beforehand in our DFT code, with the same PAW files. A threshold shift is the vacuum step of a blank, which is the same stack with a layer of HfO₂, less this stack's. The learned potential is poor for open 4f shells, so it melted La in place of Pr, and only the DFT relaxation tells the two apart. There Pr is trivalent, with its 4f electrons held in the core, so their levels are left out of the gap. The learned potential is poor for open 4f shells, so it melted Y in place of Tb, and only the DFT relaxation tells the two apart. There Tb is trivalent, with its 4f electrons held in the core, so their levels are left out of the gap.", "check_against_measurements": "This method missed its check: for six elements, differences between mean shifts were 0.32 V off, where 0.25 was allowed and predicting no change gives 0.44. That supports a large change's direction, and not its size. The other quantities are unchecked. No measured shift was compared for Pr. No measured shift was compared for Tb.", "limits": "There is no silicon channel, gate metal or fixed charge, and the layer was put at the interface by hand. The potentials have no explicit long-range electrostatics. PET-MAD's energies favour large dipoles more than r²SCAN's do, so it probably exaggerates differences between layers. The slab's free faces can set its gap. The melt's height is fixed by an assumed volume for each oxide, which the added thickness mostly repeats.", "note": "This is one small glass. Its step scatters from glass to glass by 0.6 to 1.2 V, depending on the layer, so only the mean of many is a prediction. A state's shares are as our DFT code divides it among the atoms, and another division would give other shares.", "caution": "Some of these results are doubtful; see the notes after them.", "zero_of_the_shifts": "The blank only adds HfO₂ to HfO₂, which should shift nothing, yet its vacuum step lies 0.26 ± 0.05 V from that of the stack with no layer, for an unknown cause. So the zero of these shifts is unsure by about that much, and those from the blank were mostly more negative than the measured ones.", "threshold_shift_of_all_cells_V": {"mean": -0.464, "standard_error": 0.074, "cells": 128, "mean_from_the_stack_with_no_layer": -0.199}, "r2SCAN": {"vacuum_step_hafnia_less_silica_eV": -0.927, "slab_gap_eV": 4.187, "highest_filled_state_shares": {"Si": 0.0, "O": 0.95, "Hf": 0.05, "Tb": 0.0, "Pr": 0.0}, "lowest_empty_state_shares": {"Si": 0.11, "O": 0.56, "Hf": 0.02, "Tb": 0.3, "Pr": 0.02}, "threshold_shift_V": -0.926, "largest_force_left_eV_per_angstrom": 0.47, "dopants": {"Pr": {"effective_coordination_number": 6.13, "oxygen_bond_angstrom": 2.472, "share_of_its_oxygens_on_Si": 0.5, "share_of_its_oxygens_on_Hf": 0.58}, "Tb": {"effective_coordination_number": 5.34, "oxygen_bond_angstrom": 2.271, "share_of_its_oxygens_on_Si": 0.67, "share_of_its_oxygens_on_Hf": 0.41}}, "Si_O_Si_bridges": 40, "oxygens_on_one_Si": 16, "O_O_bonds": 0}, "structure_from_the_learned_potentials": {"cell_angstrom": [10.5, 10.5, 29.0], "elements": "Si Si Si O O O O O Si O O O O O O O O O Si O Si O O O Si O O O O O Si O Si O O Si Si O Si Si Si O O O Si O O O Si O O Si O Si Si O O O O O O O O Si O O O Si Si O Si Si Hf O O Hf Hf O Hf O O O O O O Hf O Hf O Hf Hf O O Hf Hf O O O O Hf O O Hf O O O O Hf Hf Hf O Hf O O O O O Hf O O O O O Hf O Hf Hf O Hf O O O Hf O Hf O O O O O Hf O O O Tb O Pr O Tb O O Tb O Tb O O O O O O Tb O Tb Pr", "tags": "10100011001001011011010010101011010110001111011001101101000110010101100012212221222112122222121212221112112111221111212111212122111122222121112111111111111111111111", "positions_angstrom": [[6.2, 9.413, 10.636], [5.356, 6.507, 5.87], [6.544, 2.02, 10.052], [4.18, 5.397, 5.709], [1.628, 4.806, 5.638], [1.114, 8.47, 7.804], [2.683, 3.119, 12.413], [1.943, 5.497, 12.553], [8.049, 5.33, 6.082], [6.78, 2.412, 8.535], [7.542, 8.686, 11.189], [6.089, 2.103, 6.018], [2.906, 4.525, 7.934], [1.279, 0.429, 13.194], [0.042, 10.028, 6.006], [7.681, 2.889, 10.969], [4.965, 2.307, 10.347], [6.75, 5.894, 5.277], [2.768, 5.586, 9.199], [2.648, 1.332, 15.19], [1.043, 8.726, 6.212], [5.538, 8.294, 9.693], [2.514, 9.02, 5.653], [9.442, 9.755, 8.338], [0.773, 1.87, 9.449], [4.476, 9.098, 7.556], [3.506, 0.085, 10.116], [7.927, 3.803, 6.591], [7.29, 9.593, 13.679], [8.487, 1.21, 6.787], [9.094, 3.857, 10.616], [2.339, 2.27, 9.404], [0.017, 8.71, 8.962], [9.844, 4.604, 11.827], [3.513, 2.834, 5.997], [10.42, 0.78, 12.313], [8.293, 8.874, 12.589], [0.571, 7.324, 5.552], [4.574, 1.642, 6.37], [4.758, 7.742, 8.39], [3.8, 1.501, 9.443], [0.601, 0.868, 10.801], [6.722, 0.394, 10.196], [5.699, 1.216, 13.498], [0.358, 5.767, 5.991], [10.151, 2.954, 9.8], [0.832, 8.805, 10.359], [5.62, 6.753, 7.453], [9.351, 6.058, 8.517], [1.333, 5.857, 9.824], [8.686, 5.009, 9.559], [4.083, 9.208, 5.976], [3.65, 5.038, 10.503], [8.609, 6.139, 14.187], [9.804, 0.37, 7.21], [9.593, 7.406, 9.365], [4.896, 7.964, 5.251], [0.142, 5.61, 7.612], [4.504, 1.344, 7.974], [5.21, 9.583, 11.93], [10.253, 5.989, 14.469], [0.369, 1.413, 7.914], [4.37, 0.25, 5.552], [3.258, 4.642, 12.062], [9.456, 5.36, 5.256], [8.845, 7.386, 12.97], [3.315, 7.041, 8.557], [1.323, 0.428, 14.939], [5.692, 10.08, 13.434], [8.207, 6.273, 7.403], [3.06, 4.377, 6.31], [7.349, 2.369, 6.999], [1.903, 4.887, 16.602], [9.92, 5.247, 23.693], [6.423, 8.054, 23.748], [6.418, 8.096, 18.253], [1.173, 9.205, 23.317], [9.922, 10.497, 23.694], [8.171, 3.955, 23.322], [2.922, 6.336, 20.128], [1.172, 7.735, 21.926], [1.17, 5.211, 21.735], [2.92, 5.248, 23.688], [9.481, 9.961, 12.41], [5.628, 3.671, 15.77], [2.922, 1.372, 22.218], [4.35, 9.171, 18.481], [8.174, 9.204, 23.321], [6.419, 2.805, 23.749], [6.421, 1.368, 22.224], [1.171, 3.955, 23.316], [8.169, 2.484, 21.935], [8.513, 9.185, 18.305], [2.922, 6.621, 22.218], [7.899, 5.196, 19.426], [4.68, 10.461, 21.736], [6.333, 6.466, 20.044], [2.923, 8.057, 23.744], [4.677, 5.212, 21.737], [4.672, 3.955, 23.319], [9.993, 8.264, 16.156], [7.554, 1.768, 15.631], [9.904, 7.659, 18.09], [8.172, 7.734, 21.932], [8.02, 6.669, 18.099], [7.43, 6.744, 15.084], [8.171, 5.208, 21.738], [1.059, 7.669, 14.898], [8.076, 0.172, 19.64], [1.159, 0.12, 19.546], [4.674, 7.736, 21.93], [9.919, 1.369, 22.221], [0.71, 8.792, 19.062], [0.459, 3.582, 19.152], [8.112, 4.636, 13.83], [5.108, 6.566, 17.631], [8.171, 10.459, 21.739], [6.641, 2.685, 17.311], [6.421, 5.245, 23.695], [9.913, 0.989, 20.119], [2.965, 4.587, 18.258], [6.472, 9.372, 19.807], [1.17, 10.46, 21.734], [10.112, 2.561, 17.699], [9.925, 8.057, 23.744], [4.856, 0.24, 19.59], [4.675, 9.205, 23.319], [1.169, 2.484, 21.927], [1.2, 5.323, 19.61], [6.516, 1.384, 20.125], [5.231, 1.302, 17.798], [9.854, 6.249, 19.987], [6.423, 6.619, 22.222], [4.672, 2.486, 21.929], [9.921, 6.62, 22.22], [6.422, 10.495, 23.697], [2.923, 10.498, 23.687], [8.384, 3.799, 18.037], [2.92, 2.807, 23.742], [8.327, 1.267, 17.914], [4.604, 5.484, 19.248], [2.976, 0.916, 20.048], [9.922, 2.807, 23.746], [0.714, 6.12, 17.762], [2.391, 9.622, 11.621], [4.674, 9.292, 14.351], [4.078, 10.054, 16.418], [1.396, 8.097, 12.979], [7.643, 2.586, 13.703], [9.736, 2.107, 12.885], [1.848, 9.467, 15.421], [0.726, 3.922, 13.628], [10.31, 0.724, 15.359], [4.036, 2.752, 14.177], [2.613, 4.115, 14.964], [2.517, 6.648, 15.702], [6.423, 9.205, 16.633], [0.329, 3.634, 16.179], [6.055, 4.105, 18.888], [4.559, 4.782, 13.078], [0.393, 6.68, 11.514], [0.937, 1.062, 17.858], [8.429, 10.196, 16.211], [5.294, 5.927, 15.232]]}, "structure_after_r2SCAN": {"cell_angstrom": [10.5, 10.5, 29.0], "elements": "Si Si Si O O O O O Si O O O O O O O O O Si O Si O O O Si O O O O O Si O Si O O Si Si O Si Si Si O O O Si O O O Si O O Si O Si Si O O O O O O O O Si O O O Si Si O Si Si Hf O O Hf Hf O Hf O O O O O O Hf O Hf O Hf Hf O O Hf Hf O O O O Hf O O Hf O O O O Hf Hf Hf O Hf O O O O O Hf O O O O O Hf O Hf Hf O Hf O O O Hf O Hf O O O O O Hf O O O Tb O Pr O Tb O O Tb O Tb O O O O O O Tb O Tb Pr", "tags": "10100011001001011011010010101011010110001111011001101101000110010101100012212221222112122222121212221112112111221111212111212122111122222121112111111111111111111111", "positions_angstrom": [[6.177, 9.433, 10.638], [5.356, 6.507, 5.87], [6.529, 2.058, 10.051], [4.18, 5.397, 5.709], [1.628, 4.806, 5.638], [1.114, 8.47, 7.804], [2.736, 3.131, 12.352], [2.035, 5.535, 12.492], [8.049, 5.33, 6.082], [6.78, 2.412, 8.535], [7.564, 8.738, 11.113], [6.089, 2.103, 6.018], [2.906, 4.525, 7.934], [1.233, 0.532, 13.223], [0.042, 10.028, 6.006], [7.651, 2.942, 10.957], [4.956, 2.367, 10.341], [6.75, 5.894, 5.277], [2.774, 5.589, 9.184], [2.704, 1.419, 15.164], [1.043, 8.726, 6.212], [5.543, 8.312, 9.679], [2.514, 9.02, 5.653], [9.442, 9.755, 8.338], [0.772, 1.877, 9.441], [4.476, 9.098, 7.556], [3.58, 0.112, 10.127], [7.927, 3.803, 6.591], [7.33, 9.521, 13.632], [8.487, 1.21, 6.787], [9.093, 3.87, 10.581], [2.338, 2.269, 9.394], [0.017, 8.71, 8.962], [9.894, 4.651, 11.722], [3.513, 2.834, 5.997], [10.384, 0.836, 12.308], [8.327, 8.873, 12.507], [0.571, 7.324, 5.552], [4.574, 1.642, 6.37], [4.758, 7.742, 8.39], [3.812, 1.526, 9.443], [0.622, 0.884, 10.809], [6.683, 0.44, 10.255], [5.411, 0.801, 13.918], [0.358, 5.767, 5.991], [10.11, 2.917, 9.776], [0.836, 8.835, 10.345], [5.62, 6.753, 7.453], [9.351, 6.058, 8.517], [1.338, 5.848, 9.794], [8.657, 4.988, 9.507], [4.083, 9.208, 5.976], [3.696, 5.042, 10.439], [8.69, 6.215, 14.125], [9.804, 0.37, 7.21], [9.602, 7.404, 9.36], [4.896, 7.964, 5.251], [0.142, 5.61, 7.612], [4.504, 1.344, 7.974], [5.208, 9.513, 11.955], [10.354, 6.147, 14.368], [0.369, 1.413, 7.914], [4.37, 0.25, 5.552], [3.319, 4.646, 11.998], [9.456, 5.36, 5.256], [8.876, 7.39, 12.849], [3.315, 7.041, 8.557], [1.37, 0.545, 14.956], [5.666, 9.744, 13.525], [8.207, 6.273, 7.403], [3.06, 4.377, 6.31], [7.349, 2.369, 6.999], [1.899, 4.86, 16.505], [10.036, 5.411, 23.414], [6.539, 8.218, 23.47], [6.549, 8.207, 18.036], [1.289, 9.369, 23.039], [10.038, 10.66, 23.416], [8.287, 4.118, 23.043], [3.03, 6.527, 19.854], [1.288, 7.899, 21.648], [1.286, 5.374, 21.456], [3.036, 5.411, 23.41], [9.512, 9.973, 12.404], [5.848, 3.735, 15.434], [3.038, 1.535, 21.94], [4.304, 9.39, 18.265], [8.29, 9.368, 23.043], [6.535, 2.968, 23.471], [6.537, 1.532, 21.945], [1.287, 4.119, 23.038], [8.285, 2.647, 21.657], [8.557, 9.268, 18.089], [3.038, 6.785, 21.94], [7.999, 5.299, 19.143], [4.796, 10.624, 21.458], [6.464, 6.629, 19.781], [3.039, 8.221, 23.466], [4.793, 5.375, 21.458], [4.788, 4.118, 23.04], [10.03, 8.413, 15.942], [7.756, 1.886, 15.433], [9.996, 7.804, 17.878], [8.288, 7.898, 21.654], [8.137, 6.761, 17.832], [7.43, 6.742, 14.941], [8.287, 5.371, 21.46], [1.19, 7.713, 14.851], [8.174, 0.303, 19.386], [1.283, 0.3, 19.301], [4.79, 7.899, 21.652], [10.035, 1.532, 21.943], [0.738, 8.992, 18.85], [0.764, 3.874, 18.406], [8.391, 4.669, 13.783], [5.196, 6.75, 17.407], [8.287, 10.622, 21.46], [6.754, 2.801, 17.07], [6.537, 5.409, 23.417], [10.024, 1.191, 19.834], [3.174, 4.734, 18.035], [6.522, 9.544, 19.539], [1.286, 10.624, 21.456], [10.176, 2.554, 17.266], [10.041, 8.22, 23.466], [4.93, 0.431, 19.305], [4.791, 9.369, 23.041], [1.285, 2.648, 21.649], [1.337, 5.508, 19.336], [6.642, 1.551, 19.832], [5.311, 1.442, 17.483], [9.979, 6.369, 19.707], [6.539, 6.782, 21.944], [4.788, 2.649, 21.651], [10.037, 6.783, 21.942], [6.538, 10.659, 23.419], [3.039, 10.661, 23.409], [8.534, 3.845, 17.832], [3.036, 2.971, 23.464], [8.405, 1.33, 17.656], [4.715, 5.639, 19.012], [3.085, 1.149, 19.813], [10.038, 2.97, 23.468], [0.93, 6.419, 17.498], [2.354, 9.719, 11.618], [4.823, 8.65, 14.357], [4.198, 10.146, 16.16], [1.493, 8.157, 12.947], [7.507, 2.825, 13.624], [9.645, 2.151, 12.796], [1.906, 9.569, 15.367], [0.7, 3.967, 13.514], [10.395, 0.966, 15.427], [4.098, 2.78, 14.143], [2.749, 4.195, 14.907], [2.66, 6.645, 15.552], [6.476, 9.362, 16.448], [0.318, 3.716, 15.791], [6.185, 4.279, 18.586], [4.667, 4.768, 12.942], [0.452, 6.722, 11.514], [1.126, 1.25, 17.635], [8.458, 10.243, 15.972], [5.108, 6.178, 14.998]]}, "notes_on_the_results": {"known_limit": "Where our DFT code holds a lanthanide's 4f shell in the core, it uses pslibrary's PAW files with an added f projector. That projector was set by agreement with VASP, so a repeat in VASP isn't wholly independent. "}, "run_times": ["melt and quench of 2 cells with the learned potential PET-MAD, 64 runs (164 atoms): 2,642 to 5,636 s each on 4 vCPUs (AMD EPYC, Intel Xeon).", "r²SCAN relaxation in our DFT code, 128 runs (164 atoms): 145 to 1,518 s each on 16 vCPUs (AMD EPYC, Intel Xeon).", "HSE06 single point in our DFT code, 4 runs (164 atoms): 459 to 726 s each on 16 vCPUs (AMD EPYC)."]}